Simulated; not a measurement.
{"formula": "La6SbP3S2", "space_group": "C2/m", "property": "Mössbauer parameters", "of": {"nucleus": "121Sb"}, "method": {"name": "r²SCAN+rVV10", "program": "dft", "known_error": "In our tests its isomer shifts missed 16 measured ones by 0.5 mm/s on average, and its quadrupole couplings missed 83 measured ones of various elements, three of them Sb's, by 10% in the median."}, "notes": ["The parameters are for atoms at rest. Velocities are for the γ ray of 37.13 keV. The coupling is eQVzz, for the ground level's tabulated quadrupole moment Q of −543 mb (Stone, IAEA, INDC(NDS)-0833, 2021).", "The isomer shift is against InSb, from the density at the nucleus by a straight line that is fitted to the measured shifts of 16 sites. In our tests that line put InSb itself at +0.47 mm/s, and not at zero. How well it ranks similar crystals hasn't been tested.", "Spin–orbit coupling is left out, which can move the gradients at and beside Sb. In our tests it moved some heavy elements' by next to nothing, and Bi's in Bi₂Se₃ by over half.", "Where the asymmetry is near 1, the signs and Vzz's axis say little."], "caution": "Some of these results are doubtful; see the notes after them.", "structure": {"cell": {"a": 18.746, "b": 4.288, "c": 8.617, "beta": 103.66}, "sites": [["La", "4i", 0.1653, 0, 0.5866], ["La", "4i", 0.1724, 0, 0.0821], ["La", "4i", 0.4998, 0, 0.2654], ["Sb", "2a", 0, 0, 0], ["P", "2c", 0, 0, 0.5], ["P", "4i", 0.3337, 0, 0.1699], ["S", "4i", 0.3306, 0, 0.6629]], "relaxed_in": "r²SCAN+rVV10", "starting_structure": "a calculated one from the Alexandria database"}, "values": {"sites": {"Sb": {"isomer_shift_mm_per_s": 0.93, "quadrupole_coupling_mm_per_s": -0.7, "Vzz_1e21_V_per_m2": 1.6, "asymmetry": 0.95, "Vzz_axis": "at 72° to its shortest bond (to La)"}}}, "ground_state": {"method": "r²SCAN+rVV10", "program": "dft", "energy_above_hull_meV_per_atom": 36, "magnetic_order": "none"}, "notes_on_the_results": {"notes": ["At Sb, a coarser mesh of k-points changes the quadrupole coupling by 0.05 mm/s.", "By Löwdin's projections, Sb's valence shell holds 1.49 s and 3.84 p electrons, of which the p orbital along the axis of Vzz holds 1.29 electrons, and the two across it 1.28 each on average. These counts move charge from anions to cations, so they compare only between sites with like neighbours, and to about 0.03 electron. In our tests an imbalance of under 0.2 electron followed the gradient poorly. In a few test crystals an s electron was worth about −19 mm/s of shift, and a p electron +1."]}, "run_times": {"this_property": ["r²SCAN+rVV10 single point with electric field gradients, 2 runs (12 atoms): 12 s (288 k-points) and 27 s (600 k-points) on 16 vCPUs (AMD EPYC).", "r²SCAN+rVV10 single point (12 atoms, 288 k-points): 15 s on 16 vCPUs (AMD EPYC).", "Together these used 14 vCPU-minutes."]}}